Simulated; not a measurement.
{"formula": "Ag6SeF12", "space_group": "R-3", "property": "plasma frequency and Fermi velocity", "method": {"name": "r²SCAN", "program": "The DFT code and BoltzTraP2 26.3.1", "known_error": "In our tests on 28 metals, its plasma frequencies missed the measured ones by 13% in the median and were mostly too high, most of all in the magnets Fe and FeSn, at 1.7 and 2.6 times the measured."}, "notes": ["BoltzTraP2 interpolated the bands from 376 irreducible k-points. The sums over the Fermi surface are at 300 K, without spin–orbit coupling. The plasma frequency is Drude's, unscreened. All electrons are taken to have one mean free path λ, which isn't calculated. Correlations that make electrons heavier are left out.", "These are the figures of the magnetic order that is given, and can change much with that order.", "The remaining notes are on the crystal's structure and ground state.", "Without a U, r²SCAN can turn an insulating oxide or halide with moments into a metal.", "r²SCAN can give a metal moments that are too large, or that the real one lacks, and can choose the wrong order."], "structure": {"cell": {"a": 10.117, "c": 9.658}, "sites": [["Ag", "18f", 0.0401, 0.2476, 0.6475], ["Se", "3a", 0, 0, 0], ["F", "18f", 0.0191, 0.2325, 0.3997], ["F", "18f", 0.0569, 0.1792, 0.8866]], "relaxed_in": "r²SCAN", "starting_structure": "a calculated one from the Open Quantum Materials Database"}, "values": {"plasma_frequency_eV": 0.62, "rms_fermi_velocity_1e5_m_per_s": 0.72, "resistivity_times_mean_free_path_1e-16_ohm_m2": 102, "lowest_plasma_frequency_eV": 0.53, "highest_plasma_frequency_eV": 0.66, "resistivity_times_mean_free_path_along_best_axis_1e-16_ohm_m2": 91.0, "resistivity_times_mean_free_path_along_worst_axis_1e-16_ohm_m2": 135, "spin_polarisation_of_current_percent": -100}, "ground_state": {"method": "r²SCAN", "program": "dft", "energy_above_hull_meV_per_atom": 32, "magnetic_order": "ferromagnetic"}, "notes_on_the_results": {"notes": ["The plasma frequency is 0.66 eV in the ab plane and 0.53 along c, with a root mean square of 0.62.", "The resistivity times λ is 91.0 × 10⁻¹⁶ Ω m² in the ab plane and 135 along c, with a harmonic mean of 102.", "The mean plasma frequency is 0.00 eV for the majority spin and 0.62 eV for the minority spin, which add in squares. In these sums the two spins have 0.00 and 0.42 states per eV and atom. With one relaxation time, the current's spin polarisation is 100%, in favour of the minority spin.", "The remaining notes are on the crystal's structure and ground state.", "The ground state's Fermi level lies about 0.3 eV below a gap of about 2.1 eV, with 2 holes between them for every 19 atoms."]}, "run_times": {"this_property": ["r²SCAN single point with band energies, 5 runs (19 atoms, 324 k-points, spin-polarised): from 31 s (bands at 50 k-points) to 63 s (bands at 376 k-points) on 16 vCPUs (AMD EPYC), summing to 4.3 min.", "BoltzTraP2, band interpolation and Boltzmann transport, 3 runs (19 atoms, 10 bands): from 5 s (50 irreducible k-points) to 6 s (156 irreducible k-points) on 4 vCPUs (AMD EPYC), summing to 16 s.", "Together these used 70 vCPU-minutes."]}}